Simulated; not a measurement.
{"formula": "La3CoZn", "space_group": "C2/m", "property": "relaxed structure and formation energy", "method": {"name": "r²SCAN", "program": "dft", "known_error": "On alloys and other crystals with few anions or none in our tests, it missed measured formation enthalpies by 0.05 eV per atom and volumes by 1.5% on average. Its competing phases and elements may have used any of our builds. Put on one zero, their energies agreed within 0.13 meV per atom in nine of ten, but about one magnetic run in fifty ended in another state."}, "notes": ["A learned potential took the relaxation's first steps, and DFT finished it. No distortion of lower symmetry was looked for, except any that an order of spins or orbitals brings, so the crystal may be unstable against one.", "The hull is built from a list of measured and predicted phases of these elements, in the same method. Most of those were relaxed by a learned potential and then loosely by DFT, which in a few left the potential's cell as it was.", "In our tests the cohesive energies of 22 transition metals missed by 0.4 eV per atom on average, and a compound carries its elements' errors in proportion.", "The states at the Fermi level are averaged over about 0.1 eV.", "A label such as La1 counts that element's sites, in the structure's order.", "The formation energy is relative to double hcp La, ferromagnetic fcc Co (lower in r²SCAN than its usual form) and hcp Zn.", "Our list of phases has no other structure of this formula, so none was compared.", "r²SCAN puts the magnetic metals Cr, Fe and Co too low in energy beside many of their compounds, so one that has been made can seem unstable, most of all where that element is among its competing phases. In our tests, the formation energies of CoSb, Co₂P, Zr₂Co, HfCo₂, FeGe, FeSi and Cr₃Si lay about 0.1 to 0.2 eV per atom above measured ones, but those of Pt's alloys with Cr or Fe (CrPt₃, FePt, FePt₃ and Fe₃Pt) lay about as far below."], "values": {"formation_energy_eV_per_atom": -0.116, "energy_above_hull_meV_per_atom": 57, "cohesive_energy_eV_per_atom": 3.71, "band_gap_eV": 0.0, "states_at_fermi_level_per_eV_per_atom": 0.68, "unenhanced_sommerfeld_coefficient_mJ_per_K2_per_mol_of_atoms": 1.61, "density_g_per_cm3": 6.73, "volume_Å3_per_atom": 26.71, "magnetic_order": "none", "dimensions_of_bonding": 3, "is_polar": false, "nearest_neighbours_Å": {"La–Co": 2.43, "Zn–Zn": 2.5}, "neighbours": {"La1": "2 Co at 2.43 and 2.99 Å, 3 Zn (2 at 3.25 and 1 at 3.48 Å) and 6 La at 3.45 to 3.76 Å", "La2": "1 Co at 3.10 Å, 5 Zn (2 at 3.19, 1 at 3.45 and 2 at 3.69 Å) and 8 La at 3.45 to 3.84 Å", "La3": "3 Co (2 at 2.70 and 1 at 3.01 Å), 1 Zn at 3.39 Å and 8 La at 3.69 to 3.84 Å", "Co": "6 La at 2.43 to 3.10 Å and 1 Co at 2.77 Å", "Zn": "1 Zn at 2.50 Å and 9 La at 3.19 to 3.69 Å"}, "lowest_mixture_of_other_formulas": [{"formula": "La2Zn", "space_group": "I4/mmm", "share_of_atoms": 0.6, "formation_energy_eV_per_atom": -0.242, "structure_is_by_analogy": true}, {"formula": "LaCo", "space_group": "P6_3/mmc", "share_of_atoms": 0.4, "formation_energy_eV_per_atom": -0.07, "structure_is_from": "our own calculations"}], "energy_above_that_mixture_meV_per_atom": 57}, "structure": {"cell": {"a": 11.533, "b": 5.323, "c": 9.43, "beta": 112.7}, "sites": [["La", "4i", 0.115, 0, 0.2665], ["La", "4i", 0.1563, 0, 0.649], ["La", "4i", 0.3749, 0, 0.0765], ["Co", "4i", 0.0921, 0, 0.9397], ["Zn", "4i", 0.4161, 0, 0.5532]], "relaxed_in": "r²SCAN", "before_relaxation": {"source": "a calculated one from the Alexandria database", "space_group": "C2/m", "cell": {"a": 11.601, "b": 5.367, "c": 9.351, "beta": 112.19}, "sites": [["La", "4i", 0.1189, 0, 0.266], ["La", "4i", 0.153, 0, 0.6496], ["La", "4i", 0.3743, 0, 0.074], ["Co", "4i", 0.0993, 0, 0.9443], ["Zn", "4i", 0.4142, 0, 0.5562]]}}, "notes_on_the_results": {"notes": ["The relaxed crystal is itself among the listed phases, one from Alexandria.", "No lower state came from starting with parallel or opposed spins."]}, "run_times": {"relaxation_and_ground_state": ["The learned potential PET-OMat, first guess at the structure, which DFT may not use (10 atoms): 9 s on 4 vCPUs (Intel Xeon).", "r²SCAN single point, 2 runs (10 atoms): 29 s (192 k-points, light settings) and 65 s (50 k-points, spin-polarised) on 4 vCPUs (AMD EPYC).", "r²SCAN single point, 12 runs: from 8 s (10 atoms, 240 k-points, light settings) to 46 s (20 atoms, 120 k-points, spin-polarised, light settings) on 16 vCPUs (AMD EPYC), summing to 4.8 min.", "r²SCAN relaxation (10 atoms, 192 k-points, 8 steps): 25 s on 16 vCPUs (AMD EPYC).", "r²SCAN single point with band energies (10 atoms, 192 k-points, bands at 252 k-points): 28 s on 16 vCPUs (AMD EPYC).", "Together these used 98 vCPU-minutes."]}}